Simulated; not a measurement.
{"formula": "NaBiF6", "space_group": "R-3", "property": "band gap under pressure", "method": {"name": "r²SCAN, from cells of slightly less and more volume with the shape and atoms relaxed, at 0 K", "program": "dft", "known_error": "In our tests of r²SCAN on nine mostly stiff crystals without moments, the gap's dE/d ln V was on average 1.0 eV from the measured one and its dE/dP 7 meV per GPa, though a soft crystal's error per GPa can be many times that."}, "notes": ["The slopes leave out spin–orbit coupling, which can change them.", "The remaining notes are on the crystal's structure and ground state.", "The gap of a halide in r²SCAN is typically 25 to 35% too narrow, by our tests."], "caution": "Some of these results are doubtful; see the notes after them.", "structure": {"cell": {"a": 5.311, "c": 15.367}, "sites": [["Na", "3a", 0, 0, 0], ["Bi", "3b", 0, 0, 0.5], ["F", "18f", 0.0118, 0.3121, 0.5761]], "relaxed_in": "r²SCAN", "starting_structure": "a calculated one from the Materials Project"}, "values": {"gap_slope_with_pressure_meV_per_GPa": -53.0, "gap_slope_with_log_volume_eV": 0.53, "least_direct_gap_slope_with_log_volume_eV": 0.44, "hydrostatic_bulk_modulus_GPa": 9.9}, "ground_state": {"method": "r²SCAN", "program": "dft", "energy_above_hull_meV_per_atom": 0, "band_gap_eV": 3.92, "band_gap_with_spin_orbit_eV": 3.94, "magnetic_order": "none"}, "notes_on_the_results": {"notes": ["With 2% less and more volume (steps of 0.02 in ln V), and the shape and atoms relaxed, the pressure changes by +0.22 and −0.18 GPa, which is a bulk modulus of 9.9 GPa. Each 1% of volume changes a by 0.54% and c by −0.07%.", "The r²SCAN gap changes by −14 meV when squeezed and by +7 meV when stretched, so dE/d ln V is 0.53 eV and dE/dP is −53.0 meV per GPa. The two sides differ, so that slope is rough.", "The least direct gap changes by −10 meV when squeezed and by +7 meV when stretched, so its dE/d ln V is 0.44 eV and its dE/dP is −44.4 meV per GPa.", "A slope of under 1 eV in the volume is within the method's error, so even its sign is unsure."]}, "run_times": {"this_property": ["r²SCAN relaxation in a fixed cell, 7 runs (8 atoms, 7×7×7 k-mesh): from 6 s (2 steps) to 8 s (4 steps) on 16 vCPUs (AMD EPYC), summing to 50 s.", "r²SCAN single point with band energies, 3 runs (8 atoms, 81 k-points, bands at 51 k-points): 8 s each on 4 vCPUs (AMD EPYC), summing to 24 s.", "Together these used 15 vCPU-minutes."]}}